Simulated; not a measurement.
{"formula": "NiCu5Zn2", "space_group": "P4/mmm", "property": "Bader charges", "method": {"name": "r²SCAN, with Bader's analysis of the density", "program": "our DFT code", "known_error": "In our tests on over 100 crystals, our DFT code's and VASP's mean charges of an element differed by 0.01 e in the median, and by about 0.3 e at most, in perchlorates, where our DFT code's match a calculation with all the electrons."}, "notes": ["A Bader charge is not an oxidation state: in a salt it's usually smaller, and in an alloy it also counts how the atoms share the space.", "Our own script averages the atoms' charges, and gives any maximum of the density on a bond between two like atoms of a non-metal or metalloid to those atoms.", "Electrons between the atoms, as in an electride, count as an atom's unless the density has a maximum there."], "caution": "The crystal's structure or ground state is in some doubt; see the notes after the results.", "values": {"mean_charges_e": {"Ni": -0.16, "Cu": -0.07, "Zn": 0.25}, "mean_basin_volumes_Å3": {"Ni": 12.0, "Cu": 11.8, "Zn": 11.4}}, "structure": {"cell": {"a": 3.608, "c": 7.201}, "sites": [["Ni", "1a", 0, 0, 0], ["Cu", "1d", 0.5, 0.5, 0.5], ["Cu", "4i", 0, 0.5, 0.2481], ["Zn", "1b", 0, 0, 0.5], ["Zn", "1c", 0.5, 0.5, 0]], "relaxed_in": "r²SCAN", "starting_structure": "a calculated one from the Open Quantum Materials Database"}, "ground_state": {"method": "r²SCAN", "program": "our DFT code", "energy_above_hull_meV_per_atom": 23, "magnetic_order": "none"}, "notes_on_the_results": {"notes": ["The remaining notes are on the crystal's structure and ground state.", "The crystal's relaxation moved far from the starting structure.", "Another structure of this formula, one from Alexandria in space group Pbam, lies 14 meV per atom below the crystal."]}, "run_times": {"this_property": ["Our DFT code, r²SCAN single point with Bader charges (8 atoms, 968 k-points): 47 s on 4 vCPUs (Intel Xeon)."]}}